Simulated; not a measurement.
{"formula": "Fe2In2O7", "space_group": "Fd-3m", "property": "magnetic moments under pressure", "method": {"name": "r²SCAN+U (U = 2.5 eV on Fe), from cells of slightly less and more volume with the shape and atoms relaxed, at 0 K", "program": "dft", "known_error": "In our tests of r²SCAN on three strongly magnetic metals, the net moment's fall with pressure was within 12% of the measured one in two of them, but three times too small in YFe₂, and in 29 crystals whose d ln m/d ln V was 1 or more, another meta-GGA found no magnetic order in half, and typically differed by a factor of two in the rest."}, "notes": ["The remaining notes are on the crystal's structure and ground state.", "r²SCAN+U can choose the wrong magnetic order, or give one to a crystal that really has none."], "caution": "The crystal's structure or ground state is in some doubt; see the notes after the results.", "values": {"log_moment_slope_with_log_volume": 0.27, "hydrostatic_bulk_modulus_GPa": 200}, "structure": {"origin_choice": 2, "cell": {"a": 9.836}, "sites": [["Fe", "16c", 0, 0, 0], ["In", "16d", 0.5, 0.5, 0.5], ["O", "8b", 0.375, 0.375, 0.375], ["O", "48f", 0.3338, 0.125, 0.125]], "relaxed_in": "r²SCAN+U (U = 2.5 eV on Fe)", "starting_structure": "a guess, made by putting other elements into another crystal's structure, and relaxing or resizing it with learned potentials"}, "ground_state": {"method": "r²SCAN+U", "program": "dft", "energy_above_hull_meV_per_atom": 113, "magnetic_order": "ferromagnetic", "kind_of_order_is_decided_in_this_method": false}, "notes_on_the_results": {"notes": ["With 2% less and more volume (steps of 0.02 in ln V), and the shape and atoms relaxed, in the same magnetic order, the pressure changes by +4.19 and −3.82 GPa, which is a bulk modulus of 200 GPa.", "The integral of the spin density's size, which is 0.79 μB per atom, changes by −0.53% when squeezed and by +0.54% when stretched, so d ln m/d ln V is 0.27. The net moment doesn't change.", "The remaining notes are on the crystal's structure and ground state.", "The magnetic order is undecided, since the lowest states are too close to rank with confidence.", "The Fe ions lie on a symmetry axis and, by a rough count from the net moment, may have their d level partly filled, and no run started from a Jahn–Teller distortion that alternates from ion to ion. So r²SCAN+U could have missed a gap that needs such a distortion, or an order of the orbitals or charges.", "The crystal comes out as a metal with its U, which suits insulators: a U favours moments, and an order of charges or orbitals that would open a gap can be missed."]}, "run_times": {"this_property": ["r²SCAN+U relaxation in a fixed cell, 3 runs (22 atoms, 7×7×7 k-mesh, spin-polarised): from 15 s (2 steps) to 20 s (3 steps) on 16 vCPUs (AMD EPYC), summing to 54 s."]}}